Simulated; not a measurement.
{"formula": "La2IrPt3Ga4", "space_group": "P-4m2", "property": "relaxed structure and formation energy", "method": {"name": "r²SCAN", "program": "our DFT code", "known_error": "On alloys and other crystals with few anions or none in our tests, it missed measured formation enthalpies by 0.05 eV per atom and volumes by 1.5% on average. Its competing phases and elements may have used any of our builds. Put on one zero, their energies agreed within 0.13 meV per atom in nine of ten, but about one magnetic run in fifty ended in another state."}, "notes": ["A learned potential took the relaxation's first steps, and DFT finished it. No distortion of lower symmetry was looked for, except any that an order of spins or orbitals brings, so the crystal may be unstable against one.", "The values with spin–orbit coupling rest on a further run, with no atom moved. All the others leave it out. In our tests on six compounds, our DFT code and VASP differed by 0.01 eV per atom on average in the coupling's effect on the formation energy.", "The hull is built from a list of measured and predicted phases of these elements, in the same method. Most of those were relaxed by a learned potential and then loosely by DFT, which in a few left the potential's cell as it was.", "In our tests the cohesive energies of 22 transition metals missed by 0.4 eV per atom on average, and a compound carries its elements' errors in proportion.", "The states at the Fermi level are averaged over about 0.1 eV.", "A label such as Pt1 counts that element's sites, in the structure's order.", "The formation energy is relative to double hcp La, fcc Ir, fcc Pt and α-Ga.", "Our list of phases has no other structure of this formula, so none was compared."], "structure": {"cell": {"a": 4.294, "c": 10.446}, "sites": [["La", "2g", 0, 0.5, 0.2491], ["Ir", "1a", 0, 0, 0], ["Pt", "1b", 0.5, 0.5, 0], ["Pt", "2g", 0, 0.5, 0.6327], ["Ga", "1c", 0.5, 0.5, 0.5], ["Ga", "1d", 0, 0, 0.5], ["Ga", "2g", 0, 0.5, 0.8734]], "relaxed_in": "r²SCAN", "before_relaxation": {"source": "a calculated one from the Alexandria database", "space_group": "P-4m2", "cell": {"a": 4.317, "c": 10.543}, "sites": [["La", "2g", 0, 0.5, 0.2485], ["Ir", "1a", 0, 0, 0], ["Pt", "1b", 0.5, 0.5, 0], ["Pt", "2g", 0, 0.5, 0.6327], ["Ga", "1c", 0.5, 0.5, 0.5], ["Ga", "1d", 0, 0, 0.5], ["Ga", "2g", 0, 0.5, 0.8729]]}}, "values": {"formation_energy_eV_per_atom": -1.028, "energy_above_hull_meV_per_atom": 0, "cohesive_energy_eV_per_atom": 5.37, "band_gap_eV": 0.0, "states_at_fermi_level_per_eV_per_atom": 0.65, "unenhanced_sommerfeld_coefficient_mJ_per_K2_per_mol_of_atoms": 1.53, "density_g_per_cm3": 11.5, "volume_Å3_per_atom": 19.26, "magnetic_order": "none", "formation_energy_with_spin_orbit_eV_per_atom": -1.016, "band_gap_with_spin_orbit_eV": 0.0, "states_at_fermi_level_with_spin_orbit_per_eV_per_atom": 0.57, "dimensions_of_bonding": 3, "is_polar": false, "nearest_neighbours_Å": {"Pt–Ga": 2.51, "Ir–Ga": 2.52, "La–Pt": 3.28}, "neighbours": {"La": "6 Pt (4 at 3.28 and 2 at 3.37 Å), 8 Ga (4 at 3.30 and 4 at 3.39 Å) and 2 Ir at 3.37 Å", "Ir": "4 Ga at 2.52 Å, 4 Pt at 3.04 Å and 4 La at 3.37 Å [distorted cuboctahedron]", "Pt1": "4 Ga at 2.52 Å, 4 Ir at 3.04 Å and 4 La at 3.37 Å [distorted cuboctahedron]", "Pt2": "5 Ga (1 at 2.51 and 4 at 2.56 Å) and 4 La at 3.28 Å", "Ga1 and Ga2": "4 Pt at 2.56 Å, 4 Ga at 3.04 Å and 4 La at 3.39 Å [distorted cuboctahedron]", "Ga3": "3 Pt (1 at 2.51 and 2 at 2.52 Å), 2 Ir at 2.52 Å and 4 La at 3.30 Å"}, "lowest_mixture_of_other_formulas": [{"formula": "LaPt2Ga2", "space_group": "P4/nmm", "share_of_atoms": 0.5, "formation_energy_eV_per_atom": -1.074, "structure_is_by_analogy": true}, {"formula": "LaIrPtGa2", "space_group": "P4/nmm", "share_of_atoms": 0.5, "formation_energy_eV_per_atom": -0.983, "structure_is_from": "OQMD"}], "energy_above_that_mixture_meV_per_atom": 0}, "notes_on_the_results": {"notes": ["The relaxed crystal is itself among the listed phases, one from Alexandria.", "No lower state came from starting with parallel or opposed spins."]}, "run_times": {"relaxation_and_ground_state": ["The learned potential PET-MAD, first guess at the structure, which DFT may not use (10 atoms): 9 s on 4 vCPUs (AMD EPYC).", "Our DFT code, r²SCAN single point, 8 runs (10 atoms): from 11 s (196 k-points, light settings) to 35 s (192 k-points, spin-polarised, light settings) on 4 vCPUs (AMD EPYC), summing to 2.7 min.", "Our DFT code, r²SCAN single point, 4 runs (20 atoms, spin-polarised, light settings): from 19 s (98 k-points) to 32 s (96 k-points) on 16 vCPUs (AMD EPYC), summing to 97 s.", "Our DFT code, r²SCAN relaxation (10 atoms, 196 k-points, 5 steps): 15 s on 4 vCPUs (AMD EPYC).", "Our DFT code, r²SCAN relaxation (10 atoms, 432 k-points, 5 steps): 22 s on 16 vCPUs (AMD EPYC).", "Our DFT code, r²SCAN single point with band energies (10 atoms, 256 k-points, bands at 115 k-points): 16 s on 16 vCPUs (AMD EPYC).", "Our DFT code, r²SCAN single point with density of states (10 atoms, 147 k-points, 1,176-point k-mesh for the density of states): 17 s on 16 vCPUs (AMD EPYC).", "Our DFT code, r²SCAN+SOC single point with density of states (10 atoms, 147 k-points, 1,176-point k-mesh for the density of states): 34 s on 16 vCPUs (AMD EPYC).", "Together these used 62 vCPU-minutes."]}}